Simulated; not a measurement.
{"material": "amorphous SiO₂/largely crystalline HfO₂ with an oxide layer of 50% Dy and 50% Nb", "family": "dipole layers between amorphous silica and largely crystalline hafnia", "design": {"dopant": "Dy", "codopant": "Nb", "share": 50}, "added_cations_1e14_per_cm2": {"Dy": 3.63, "Nb": 3.63}, "method": "Learned potentials made this structure. NEP89 quenched the two films, and PET-MAD relaxed them, and then, with every mass set to 25 u, melted the middle of the stack at 5000 K, held it at 3200 K for 4.5 ps, cooled it to 1400 K in 9 ps and then to 100 K, and relaxed it. r²SCAN in our DFT code at 500 eV (PAW, Γ point, dipole correction) then relaxed it for up to 12 steps, towards 0.12 eV/Å. Atoms tagged 0 stayed where the potentials put them, and those tagged 2 moved as one body. The undoped stacks' and crystalline oxides' values were calculated beforehand in our DFT code, with the same PAW files. A threshold shift is the vacuum step of a blank, which is the same stack with a layer of HfO₂, less this stack's. The learned potential is poor for open 4f shells, so it melted Y in place of Dy, and only the DFT relaxation tells the two apart. There Dy is trivalent, with its 4f electrons held in the core, so their levels are left out of the gap.", "check_against_measurements": "This method missed its check: for six elements, differences between mean shifts were 0.32 V off, where 0.25 was allowed and predicting no change gives 0.44. That supports a large change's direction, and not its size. The other quantities are unchecked. Measured with Dy alone, in other stacks: about −0.25 V from a 1 nm cap, of which an unknown share reached the interface (Van Elshocht et al., Journal of Vacuum Science and Technology B 27, 209, 2009). No measured shift was compared for Nb.", "limits": "There is no silicon channel, gate metal or fixed charge, and the layer was put at the interface by hand. The potentials have no explicit long-range electrostatics. PET-MAD's energies favour large dipoles more than r²SCAN's do, so it probably exaggerates differences between layers. The slab's free faces can set its gap. The melt's height is fixed by an assumed volume for each oxide, which the added thickness mostly repeats.", "note": "This is one small glass. Its step scatters from glass to glass by 0.6 to 1.2 V, depending on the layer, so only the mean of many is a prediction. A state's shares are as our DFT code divides it among the atoms, and another division would give other shares.", "caution": "Some of these results are doubtful; see the notes after them.", "zero_of_the_shifts": "The blank only adds HfO₂ to HfO₂, which should shift nothing, yet its vacuum step lies 0.26 ± 0.05 V from that of the stack with no layer, for an unknown cause. So the zero of these shifts is unsure by about that much, and those from the blank were mostly more negative than the measured ones.", "threshold_shift_of_all_cells_V": {"mean": -0.308, "standard_error": 0.074, "cells": 126, "mean_from_the_stack_with_no_layer": -0.041}, "r2SCAN": {"vacuum_step_hafnia_less_silica_eV": -0.09, "slab_gap_eV": 2.376, "highest_filled_state_shares": {"Si": 0.0, "O": 0.95, "Hf": 0.05, "Dy": 0.0, "Nb": 0.0}, "lowest_empty_state_shares": {"Si": 0.02, "O": 0.33, "Hf": 0.0, "Dy": 0.0, "Nb": 0.65}, "threshold_shift_V": -1.536, "largest_force_left_eV_per_angstrom": 0.093, "dopants": {"Dy": {"effective_coordination_number": 5.45, "oxygen_bond_angstrom": 2.29, "share_of_its_oxygens_on_Si": 0.15, "share_of_its_oxygens_on_Hf": 0.7}, "Nb": {"effective_coordination_number": 4.02, "oxygen_bond_angstrom": 1.874, "share_of_its_oxygens_on_Si": 0.31, "share_of_its_oxygens_on_Hf": 0.38}}, "Si_O_Si_bridges": 44, "oxygens_on_one_Si": 8, "O_O_bonds": 0}, "structure_from_the_learned_potentials": {"cell_angstrom": [10.5, 10.5, 30.0], "elements": "Si Si O O Si O O Si O Si Si Si O O O O Si Si O O O O Si O O O O O Si O Si O O O O O Si O Si O Si O O O O O O O O O Si O Si Si Si Si O Si O O O O O Si Si O O O O O O Si O O O O O O Hf O O O O O Hf O O Hf O Hf O O Hf O O O Hf Hf O Hf Hf O O Hf O O O O Hf Hf O Hf Hf Hf O O O O Hf O O O O O O O Hf O Hf Hf O O Hf O O O O Hf Hf Hf O Hf O O Dy O Nb O O O O Dy Dy O Nb O O O O Dy O O O O Nb Nb O O", "tags": "100111101110010111010010101001011010100111000111111010001110000100111010112212212112222221111121121222211212222121211112221111112122212121211122111111111111111111111111", "positions_angstrom": [[6.696, 6.294, 11.779], [10.06, 7.42, 6.564], [2.42, 7.739, 7.703], [3.433, 8.084, 10.074], [0.181, 8.759, 11.452], [0.68, 3.411, 9.784], [6.649, 5.964, 10.192], [6.4, 3.985, 7.111], [5.677, 10.203, 10.985], [2.742, 2.062, 12.169], [7.926, 2.343, 11.626], [7.18, 6.887, 6.258], [9.618, 8.591, 7.616], [3.145, 1.28, 13.523], [2.889, 2.609, 8.627], [0.675, 9.783, 10.312], [0.3, 3.569, 11.351], [7.529, 4.667, 9.823], [6.654, 5.325, 6.168], [0.278, 5.128, 11.854], [2.307, 5.9, 5.907], [6.117, 7.909, 5.528], [4.191, 4.815, 11.691], [0.992, 3.598, 7.101], [4.35, 4.482, 10.121], [8.722, 7.001, 5.699], [9.952, 7.462, 10.835], [6.251, 1.048, 8.675], [8.091, 9.01, 7.981], [6.445, 7.856, 11.903], [3.432, 8.661, 8.553], [2.554, 1.065, 10.838], [1.568, 8.199, 12.137], [0.709, 1.144, 8.548], [7.068, 3.486, 10.867], [4.889, 4.062, 7.68], [9.522, 5.988, 11.305], [2.571, 5.163, 8.382], [4.986, 8.916, 6.153], [4.448, 7.201, 15.821], [1.72, 0.306, 9.601], [8.223, 6.028, 12.314], [0.806, 8.001, 5.66], [0.138, 6.085, 7.325], [6.625, 2.439, 6.53], [6.292, 9.755, 13.558], [7.962, 1.05, 10.66], [5.554, 5.341, 12.436], [9.396, 2.918, 11.773], [9.064, 5.121, 10.017], [3.04, 7.708, 11.605], [2.778, 10.134, 8.546], [2.012, 4.381, 15.585], [1.266, 2.675, 8.436], [3.678, 4.028, 8.747], [6.469, 0.862, 7.05], [3.185, 6.108, 11.837], [5.567, 9.154, 12.239], [7.462, 1.651, 13.027], [7.447, 4.266, 8.31], [7.717, 10.283, 6.994], [4.834, 8.659, 7.759], [3.55, 8.438, 5.466], [6.826, 0.18, 9.929], [1.484, 5.181, 7.156], [7.299, 7.582, 7.744], [1.306, 2.753, 12.28], [7.697, 9.397, 9.481], [9.499, 9.425, 12.407], [5.354, 0.035, 6.125], [4.06, 8.612, 12.519], [2.321, 7.546, 6.088], [5.386, 3.507, 18.113], [2.091, 5.873, 14.944], [3.731, 4.511, 24.483], [6.176, 8.005, 24.531], [2.6, 2.759, 18.949], [6.496, 6.253, 22.719], [7.613, 1.005, 22.998], [0.036, 3.04, 18.703], [3.775, 6.25, 22.522], [10.378, 0.828, 19.978], [2.617, 7.918, 20.72], [9.03, 9.753, 22.522], [7.613, 4.504, 23.005], [8.984, 8.005, 24.479], [3.73, 1.006, 24.474], [2.364, 8.002, 23.0], [6.171, 1.001, 24.523], [1.434, 4.482, 19.3], [8.253, 9.707, 15.2], [10.406, 4.485, 20.718], [9.063, 9.818, 20.376], [2.142, 7.731, 17.257], [8.978, 1.007, 24.475], [7.702, 9.99, 18.934], [3.865, 9.867, 20.228], [10.278, 6.253, 24.108], [5.097, 8.188, 20.449], [2.364, 4.504, 23.005], [5.029, 9.751, 24.102], [6.495, 2.755, 22.716], [1.25, 9.754, 22.72], [9.218, 2.701, 20.364], [5.202, 9.507, 18.199], [6.175, 4.5, 24.534], [1.013, 3.292, 14.877], [9.023, 2.758, 22.522], [5.027, 6.252, 24.11], [2.361, 1.005, 23.003], [3.774, 2.761, 22.524], [9.336, 6.266, 20.433], [7.616, 8.003, 23.004], [3.934, 2.74, 20.454], [1.245, 6.252, 22.713], [8.026, 1.057, 20.975], [2.723, 1.041, 20.943], [7.826, 7.926, 20.704], [2.437, 7.809, 15.425], [8.982, 4.511, 24.48], [3.777, 9.751, 22.518], [1.244, 2.754, 22.713], [5.155, 4.471, 20.669], [7.332, 8.089, 17.021], [2.636, 4.476, 20.94], [0.291, 6.173, 18.893], [1.272, 1.236, 18.529], [10.349, 8.131, 20.516], [10.277, 9.752, 24.109], [4.158, 6.334, 20.438], [0.926, 8.001, 24.53], [0.92, 1.005, 24.532], [5.026, 2.754, 24.109], [7.899, 4.478, 20.942], [0.925, 4.501, 24.53], [5.05, 1.096, 19.957], [3.734, 8.004, 24.473], [1.336, 7.985, 19.053], [10.275, 2.754, 24.107], [6.662, 4.52, 19.303], [8.212, 5.815, 18.76], [6.615, 8.215, 18.939], [6.5, 9.752, 22.711], [9.024, 6.255, 22.522], [6.346, 1.232, 18.237], [1.338, 4.576, 17.07], [9.443, 8.386, 16.326], [10.128, 8.786, 18.003], [3.004, 5.876, 18.864], [3.498, 3.746, 15.71], [10.431, 0.984, 16.96], [5.678, 9.01, 15.912], [9.559, 4.881, 17.272], [3.763, 3.349, 12.224], [10.212, 2.083, 15.51], [2.235, 9.922, 18.966], [8.878, 3.197, 15.971], [9.423, 6.597, 16.044], [5.393, 0.943, 16.11], [4.28, 5.35, 17.118], [9.794, 1.014, 14.034], [7.844, 2.856, 18.873], [0.472, 8.656, 15.276], [2.438, 1.285, 16.701], [8.316, 10.442, 13.51], [3.652, 1.059, 15.407], [3.52, 9.687, 15.269], [5.608, 6.276, 18.776]]}, "structure_after_r2SCAN": {"cell_angstrom": [10.5, 10.5, 30.0], "elements": "Si Si O O Si O O Si O Si Si Si O O O O Si Si O O O O Si O O O O O Si O Si O O O O O Si O Si O Si O O O O O O O O O Si O Si Si Si Si O Si O O O O O Si Si O O O O O O Si O O O O O O Hf O O O O O Hf O O Hf O Hf O O Hf O O O Hf Hf O Hf Hf O O Hf O O O O Hf Hf O Hf Hf Hf O O O O Hf O O O O O O O Hf O Hf Hf O O Hf O O O O Hf Hf Hf O Hf O O Dy O Nb O O O O Dy Dy O Nb O O O O Dy O O O O Nb Nb O O", "tags": "100111101110010111010010101001011010100111000111111010001110000100111010112212212112222221111121121222211212222121211112221111112122212121211122111111111111111111111111", "positions_angstrom": [[6.726, 6.311, 11.78], [10.06, 7.42, 6.564], [2.42, 7.739, 7.703], [3.472, 8.127, 10.08], [0.237, 8.807, 11.506], [0.709, 3.423, 9.785], [6.672, 6.015, 10.183], [6.4, 3.985, 7.111], [5.717, 10.214, 11.006], [2.767, 2.081, 12.148], [7.923, 2.393, 11.602], [7.18, 6.887, 6.258], [9.618, 8.591, 7.616], [3.303, 1.33, 13.458], [2.889, 2.609, 8.627], [0.693, 9.787, 10.31], [0.327, 3.555, 11.355], [7.554, 4.72, 9.81], [6.654, 5.325, 6.168], [0.306, 5.112, 11.852], [2.307, 5.9, 5.907], [6.117, 7.909, 5.528], [4.195, 4.874, 11.666], [0.992, 3.598, 7.101], [4.37, 4.518, 10.097], [8.722, 7.001, 5.699], [10.0, 7.491, 10.936], [6.251, 1.048, 8.675], [8.091, 9.01, 7.981], [6.511, 7.874, 11.928], [3.432, 8.661, 8.553], [2.58, 1.081, 10.815], [1.646, 8.289, 12.165], [0.709, 1.144, 8.548], [7.076, 3.541, 10.847], [4.889, 4.062, 7.68], [9.56, 5.997, 11.322], [2.571, 5.163, 8.382], [4.986, 8.916, 6.153], [4.679, 7.411, 15.813], [1.729, 0.313, 9.602], [8.245, 5.994, 12.311], [0.806, 8.001, 5.66], [0.138, 6.085, 7.325], [6.625, 2.439, 6.53], [6.43, 9.801, 13.57], [7.969, 1.094, 10.643], [5.566, 5.366, 12.414], [9.398, 2.948, 11.718], [9.087, 5.196, 9.991], [3.101, 7.777, 11.624], [2.778, 10.134, 8.546], [2.354, 4.693, 15.474], [1.266, 2.675, 8.436], [3.678, 4.028, 8.747], [6.469, 0.862, 7.05], [3.216, 6.174, 11.803], [5.662, 9.186, 12.287], [7.471, 1.743, 13.017], [7.447, 4.266, 8.31], [7.717, 10.283, 6.994], [4.834, 8.659, 7.759], [3.55, 8.438, 5.466], [6.843, 0.195, 9.938], [1.484, 5.181, 7.156], [7.299, 7.582, 7.744], [1.285, 2.681, 12.284], [7.715, 9.414, 9.477], [9.614, 9.53, 12.466], [5.354, 0.035, 6.125], [4.142, 8.646, 12.551], [2.321, 7.546, 6.088], [5.761, 3.739, 18.074], [2.264, 6.155, 14.761], [4.182, 4.773, 24.428], [6.628, 8.268, 24.475], [3.004, 3.025, 18.897], [6.947, 6.516, 22.663], [8.064, 1.268, 22.943], [0.445, 3.32, 18.616], [4.226, 6.512, 22.467], [10.782, 1.09, 19.882], [3.048, 8.201, 20.657], [9.481, 10.015, 22.466], [8.065, 4.767, 22.949], [9.435, 8.268, 24.424], [4.181, 1.268, 24.418], [2.816, 8.265, 22.945], [6.623, 1.263, 24.468], [1.857, 4.754, 19.263], [8.432, 9.951, 15.241], [10.839, 4.732, 20.668], [9.47, 10.077, 20.306], [2.343, 7.931, 17.175], [9.429, 1.27, 24.42], [8.054, 10.259, 18.892], [4.264, 10.124, 20.166], [10.729, 6.515, 24.052], [5.521, 8.449, 20.43], [2.816, 4.767, 22.949], [5.481, 10.014, 24.047], [6.946, 3.018, 22.661], [1.701, 10.016, 22.665], [9.63, 2.95, 20.3], [5.537, 9.742, 18.17], [6.626, 4.763, 24.479], [1.35, 3.54, 14.854], [9.475, 3.021, 22.467], [5.478, 6.514, 24.055], [2.813, 1.268, 22.948], [4.226, 3.024, 22.469], [9.749, 6.507, 20.38], [8.067, 8.265, 22.949], [4.36, 2.997, 20.401], [1.697, 6.515, 22.658], [8.469, 1.311, 20.917], [3.152, 1.298, 20.876], [8.255, 8.179, 20.627], [2.671, 8.04, 15.366], [9.433, 4.773, 24.425], [4.229, 10.013, 22.463], [1.696, 3.016, 22.658], [5.591, 4.717, 20.619], [7.669, 8.308, 17.003], [3.079, 4.742, 20.877], [0.697, 6.436, 18.863], [1.674, 1.519, 18.456], [10.772, 8.387, 20.497], [10.728, 10.015, 24.054], [4.586, 6.59, 20.395], [1.378, 8.264, 24.475], [1.372, 1.268, 24.476], [5.478, 3.016, 24.054], [8.328, 4.744, 20.872], [1.376, 4.764, 24.475], [5.465, 1.355, 19.892], [4.185, 8.266, 24.417], [1.719, 8.268, 19.036], [10.727, 3.016, 24.052], [7.077, 4.759, 19.241], [8.641, 6.029, 18.689], [6.997, 8.478, 18.932], [6.952, 10.014, 22.655], [9.475, 6.518, 22.466], [6.714, 1.486, 18.164], [1.804, 4.906, 17.007], [9.748, 8.663, 16.352], [10.445, 9.074, 18.028], [3.399, 6.179, 18.831], [3.862, 4.127, 15.544], [10.812, 1.252, 16.866], [5.949, 9.189, 15.945], [10.014, 5.166, 17.22], [3.69, 3.436, 12.175], [10.516, 2.333, 15.424], [2.624, 10.187, 18.888], [9.237, 3.468, 15.956], [9.789, 6.887, 16.007], [5.715, 1.123, 16.015], [4.619, 5.557, 17.093], [9.871, 1.272, 13.995], [8.224, 3.068, 18.836], [0.723, 9.007, 15.247], [2.839, 1.585, 16.638], [8.458, 10.615, 13.546], [3.979, 1.221, 15.32], [3.787, 9.878, 15.259], [6.021, 6.526, 18.744]]}, "notes_on_the_results": {"known_limit": "Where our DFT code holds a lanthanide's 4f shell in the core, it uses pslibrary's PAW files with an added f projector. That projector was set by agreement with VASP, so a repeat in VASP isn't wholly independent. "}, "run_times": ["melt and quench of 2 cells with the learned potential PET-MAD, 64 runs (168 atoms): 1,987 to 5,715 s each on 4 vCPUs (AMD EPYC, Intel Xeon).", "r²SCAN relaxation in our DFT code, 127 runs (168 atoms): 121 to 622 s each on 16 vCPUs (AMD EPYC, Intel Xeon).", "HSE06 single point in our DFT code, 4 runs (168 atoms): 424 to 1,151 s each on 16 vCPUs (AMD EPYC, Intel Xeon)."]}